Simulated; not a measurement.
{"molecule": "MoOBr2", "what": "The cross section and rate for the ionisation of dibromooxomolybdenum by electrons, with its polarisability, in the gas", "formula": "Br2MoO", "about": "Each species is calculated as one molecule in vacuum, in its lowest form found. Molecules are chosen to fill series, and some have never been made.", "series": ["The ions of MOBr2, in the gas", "The ions of Mo(O)X2, in the gas", "The ions of MoOₙBr2, in the gas", "The ions of MoOBrₙ, in the gas"], "method": {"structure": "The lowest form found of the neutral, a triplet, from starts that the learned potential OrbMol-v2 proposed. It was relaxed in ωB97X-D3(BJ), in PySCF.", "cross_section": "The binary-encounter-Bethe (BEB) model of Kim and Rudd (Phys. Rev. A 50, 3954), a formula with no fitted constant, on the binding and kinetic energies of Hartree–Fock orbitals from PySCF 2.15.1. Those are in def2-TZVP. The level with the largest share (76%) of the orbital that ωB97X-D3(BJ)'s ion lacks is moved to ωB97M-V's vertical ionisation energy, as is any that lies above that, and the others keep Hartree–Fock's energies, which are often too deep. The rates depend strongly on those levels, so they're rougher than the peak. It's the total over all the ions that a collision gives, but leaves out excitation followed by autoionisation. Orbitals of like energies are listed together. Atoms beyond Ne have that basis uncontracted, and SBKJC core potentials, after Huo and Kim (Chem. Phys. Lett. 319, 576). Ionisation from those cores is left out.", "on_G₀W₀'s_levels": "The same sum, on ωB97X-D3(BJ)'s orbitals in that basis, with their binding energies from PySCF's G₀W₀ (density-fitted, by analytic continuation), and with no level moved. Each estimates a band of the photoelectron spectrum, without spin–orbit coupling, though beyond about 20 eV a real band often breaks up into satellites. Levels that DFT puts deeper than 40 eV only keep DFT's energies, and are marked so. A level's make-up is Löwdin's, in the free atoms' orbitals. Each spin has levels of its own, which only roughly stand for the ion's multiplets.", "dipole_and_polarisability": "ωB97M-V without its VV10 term, in PySCF, with all electrons in x2c-TZVPPall and diffuse functions. The polarisability is the electronic part alone, from the dipole in small static fields."}, "checks_against_measurements": ["On 1 measured peak cross section of a transition metal's compound, BEB on Hartree–Fock's levels is off by 0.30 Å² (2.0%), but that is too few to judge. BEB on G₀W₀'s levels is off by 9.7%.", "The rates, and the cross sections away from the peak, aren't checked.", "On 23 measured first photoelectron bands of transition metals' compounds (mostly closed shells), G₀W₀ is off by a mean of 0.25 eV (2.6%) and at most 0.7 eV, which passes the limit of 5% that was set beforehand. Their deeper levels aren't checked.", "On 16 measured polarisabilities (of hydrides, halides, three metallocenes and OsO4), ωB97M-V is off by a mean of 0.31 Å³ (3.6%), which passes the limit of 6% that was set beforehand, as do its trends. It had no case like this one, so this counts as unchecked."], "vertical_ionisation_energy_eV": {"ωB97M-V": 9.41, "PBE0-D3(BJ)": 9.2, "r²SCAN-D4": 8.91, "B2GP-PLYP-D3(BJ)": 8.94, "CCSD(T)": 9.08}, "Hartree–Fock_orbitals_[binding_eV,kinetic_eV,electrons]": [[10.7, 30.8, 1, "moved to the ionisation energy"], [11.6, 19.1, 2], [11.6, 31.8, 1], [12.0, 18.0, 3], [12.2, 18.8, 1], [12.4, 24.1, 1], [12.6, 27.9, 1], [12.9, 24.9, 1], [13.7, 20.7, 1], [14.7, 35.8, 1], [14.8, 46.5, 2], [16.2, 48.3, 1], [16.8, 63.8, 1], [17.2, 57.6, 1], [17.4, 68.5, 1], [17.5, 61.2, 1], [28.1, 14.2, 4], [33.9, 82.0, 1], [36.1, 86.2, 1], [50.8, 51.1, 2], [54.2, 49.8, 1], [56.3, 49.9, 3], [83.7, 33.1, 1], [87.0, 32.7, 1], [562.0, 794.6, 2]], "BEB_cross_section_Å²": {"10 eV": 0.0456, "12 eV": 0.276, "15 eV": 2.01, "20 eV": 5.14, "30 eV": 9.09, "50 eV": 12.1, "70 eV": 12.6, "100 eV": 12.1, "200 eV": 9.57, "500 eV": 5.61, "1000 eV": 3.4}, "its_peak": {"eV": 71, "Å²": 12.6}, "BEB_rate_coefficient_for_Maxwellian_electrons_m³_per_s": {"kT = 2 eV": {"value": 2.9e-16, "with_the_methods'_highest_and_lowest_ionisation_energies": [2.9e-16, 3.2e-16]}, "kT = 3 eV": {"value": 2.6e-15, "with_the_methods'_highest_and_lowest_ionisation_energies": [2.6e-15, 2.8e-15]}, "kT = 5 eV": {"value": 1.8e-14, "with_the_methods'_highest_and_lowest_ionisation_energies": [1.8e-14, 1.8e-14]}, "kT = 10 eV": {"value": 9.1e-14, "with_the_methods'_highest_and_lowest_ionisation_energies": [9.1e-14, 9.3e-14]}}, "on_G₀W₀'s_levels": {"G₀W₀_levels_[binding_eV,kinetic_eV,electrons,make-up]": [[9.3, 40.9, 1, "56% Br 4p, 43% Mo 4d"], [10.0, 42.2, 1, "59% Mo 4d, 20% Br 4p"], [11.1, 19.5, 3, "95% Br 4p"], [11.5, 19.0, 2, "90% Br 4p"], [11.5, 21.5, 2, "88% Br 4p"], [12.0, 29.1, 2, "77% Br 4p"], [12.3, 33.1, 1, "56% Mo 4d, 44% Br 4p"], [12.8, 21.7, 1, "80% Br 4p"], [13.2, 27.4, 1, "65% Br 4p, 28% Mo 4d"], [14.5, 55.0, 3, "66% O 2p, 29% Mo 4d"], [14.7, 65.3, 2, "62% O 2p, 25% Mo 4d"], [14.8, 50.5, 1, "53% O 2p, 34% Mo 4d"], [24.1, 14.6, 4, "92% Br 4s"], [29.1, 85.5, 2, "80% O 2s"], [46.5, 50.7, 2, "99% Mo 4p", "DFT's"], [48.9, 49.9, 4, "96% Mo 4p", "DFT's"], [75.1, 33.1, 2, "97% Mo 4s", "DFT's"], [525.1, 793.8, 2, "100% O 1s", "DFT's"]], "BEB_cross_section_Å²": {"10 eV": 0.0498, "12 eV": 0.606, "15 eV": 2.86, "20 eV": 6.49, "30 eV": 10.9, "50 eV": 14.0, "70 eV": 14.5, "100 eV": 13.9, "200 eV": 10.8, "500 eV": 6.3, "1000 eV": 3.8}, "its_peak": {"eV": 68, "Å²": 14.5}, "BEB_rate_coefficient_for_Maxwellian_electrons_m³_per_s": {"kT = 2 eV": 4.2e-16, "kT = 3 eV": 3.6e-15, "kT = 5 eV": 2.3e-14, "kT = 10 eV": 1.1e-13}, "agreement": "Its first level, at 9.28 eV, is 2% below ωB97M-V's vertical ionisation energy without its spin–orbit shift. Its peak is 15% above that on Hartree–Fock's levels, and its rate at kT = 3 eV is 37% above theirs."}, "in_ωB97M-V": {"dipole_moment_D": 0.13, "mean_polarisability_Å³": 12.8}, "atoms_in_ωB97X-D3(BJ)_Å": "Mo 0.000 0.000 0.000; O 0.372 -1.592 0.087; Br -2.182 0.679 -0.758; Br 1.641 1.648 0.625", "run_times": ["ωB97X-D3(BJ) relaxations of a neutral species, with its vibrations, and its single points in four functionals and with spin–orbit coupling, and its ions at that structure, its Hartree–Fock orbitals and its dipole in small fields, in PySCF (4 atoms): 1,110 s on 4 vCPUs (AMD EPYC).", "ωB97X-D3(BJ) single points of a neutral and its cation, with the neutral's Hartree–Fock orbitals and G0W0 levels, in PySCF (4 atoms): 130 s on 4 vCPUs (Intel Xeon)."]}